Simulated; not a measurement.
{"step": "SiH2CH3* → SiHCH3* + H*", "face": "hexagonal MoSi₂(10-11)", "about": "Part of a network of reactions for the thermal atomic layer deposition of MoSi2 on itself. The slab was cut from the crystal at rev-vdW-DF2's lattice (a = 4.612, c = 6.600 Å), and is 6.8 Å thick, with its lowest 45% of atoms held and Si outermost. In rev-vdW-DF2 it had the lowest surface energy, by only 0.7%, of 24 endings of 6 low-index faces that aren't polar, each in its smallest cell, at chemical potentials midway between those of the film's equilibria with its two neighbouring solids. In rev-vdW-DF2's tests of this slab with Cl, CO and an adatom, a finer k-mesh than the energies' moved an energy of adsorption by up to 0.02 eV (1.5%), a wider cell (where the site was the same) by 0.02 eV (1.3%), and more held layers by 0.03 eV (2.0%), where the percentages are of those energies' mean size. The solid MoSi2 of a cycle's reactions is the usual form, against which this one's static energy is +0.028 eV an atom in rev-vdW-DF2. The film is taken to be this form of the crystal, though it may grow in another, or be amorphous.", "method": "Plane-wave PAW DFT in our DFT code. rev-vdW-DF2 made the structures and vibrations, from starts that learned potentials proposed, and r²SCAN+rVV10, optB88-vdW and RPBE are single points on those structures. optB88-vdW is close kin to rev-vdW-DF2, so their agreement shows little, and RPBE has no dispersion, so it binds large fragments too weakly. A star marks what is adsorbed. Each fragment is alone in its cell on a clean face, where a film that grows is crowded and rough. Energies are electronic, with no zero-point energy unless they say so. The slab is Mo18Si42, with its lowest 27 atoms held, in a cell of 1.07 nm² by 22.5 Å, with a dipole correction. Its k-mesh is 2×2 shifted for structures and 3×3 for energies, which are extrapolated from a Gaussian smearing of 0.2 eV. Each energy had a search for lower electronic states. rev-vdW-DF2's also tested for a magnet, and the other methods have spin only where it found one. Wavenumbers are with the slab held still, so by the reduced mass the stretch of a bond to one of its atoms is too low, by up to about half where that atom is much the lighter. Reactants and products are each at their lowest found, and apart, from runs that aren't among those timed here. Atoms count as bonded within 1.22 times the sum of their covalent radii plus 0.1 Å, and hollows of different stacking aren't told apart.", "search": "The learned potential PET-MAD began 18 scans and 40 guesses with the bonds half made, and refined the lowest, which it also tried at 24 other places. Another learned potential climbed from 32 copies of the lowest tops. DFT tried 4 of the lowest paths, and a lower one may exist. Moves between sites and conformers are taken to be faster than the step. One calculator jumped between all these structures, which is the likely cause of any warning on its trajectory's energy.", "known_errors": ["Against 15 barriers of small molecules on Ru, Rh, Ir and NiAl, derived from measurements (three are those of functionals that match molecular beams, one of them RPBE), the mean absolute error was 0.41 eV (46% of the mean size) in rev-vdW-DF2, 0.50 (55%) in r²SCAN+rVV10, 0.35 (39%) in optB88-vdW and 0.16 (18%) in RPBE. On average rev-vdW-DF2 put the 7 from the gas 0.56 eV (77%) too low, the 5 splittings on the surface 0.29 eV (31%) too low and the 3 recombinations 0.28 eV (22%) too high. In rev-vdW-DF2, 29 differences between them of over 0.2 eV (0.87 on average) were 58% off, and 86% had the right sign. So rev-vdW-DF2 missed our pass mark (0.2 eV and 25%, with differences under 50% off and 85% right in sign). RPBE met it. Trends between faces are barely tested. No measured case had a halogen, a precursor or a large ligand, or was on Mo or a silicide.", "A random 162 steps were searched again on PET-MAD alone, about three times as hard and from another seed. In rev-vdW-DF2 its top was over 0.1 eV lower (about 14% of a typical barrier) in 24, and that much higher in 11. Only 10 of the lower ones were converged saddles that lead to the products, and those were at most 0.5 eV lower.", "As a test of the program alone, VASP made r²SCAN+rVV10 single points on the same structures for 1099 steps of smaller fragments without spin. Its barriers differed from our DFT code's by a mean 0.004 eV (0.6% of their mean size), and by at most 0.03."], "outcome": "The top is a saddle that was converged on DFT's forces, with a negative curvature along its mode. DFT relaxations from its two sides gave the structures before and after it. Those could stop at 0.05 eV/Å, so either may be a shelf and no true minimum.", "reaction_energy_eV": {"rev-vdW-DF2": -0.48, "r²SCAN+rVV10": -0.53, "optB88-vdW": -0.36, "RPBE": -0.42, "range": "0.17 eV, 38% of their mean size (0.17 eV without RPBE)", "signs": "agree"}, "in_rev-vdW-DF2": {"apart": {"SiH2CH3*": "Si to 1 Mo and 1 Si; H to 1 Mo", "SiHCH3*": "Si to 2 Mo and 2 Si; H to 1 Mo", "H*": "H to 1 Mo and 1 Si"}, "along_the_path": {"before": {"eV_against_the_top_on_the_structures_mesh": -0.25, "parting_Si5–H7_Å": 1.61, "bonded": "Si to 1 Mo and 1 Si; H to 1 Mo"}, "top": {"eV_against_the_top_on_the_structures_mesh": 0.0, "parting_Si5–H7_Å": 1.86, "bonded": "Si to 1 Mo and 1 Si; H to 1 Mo"}, "after": {"eV_against_the_top_on_the_structures_mesh": -0.15, "parting_Si5–H7_Å": 2.38, "bonded": "Si to 1 Mo and 1 Si; H to 2 Mo"}}, "at_the_top": {"bonds_to_the_slab_Å": {"Si5–Si(s)": [2.36], "Si5–Mo(s)": [2.62], "H7–Mo(s)": [1.78]}, "own_bonds_Å": {"C1–H2": 1.1, "C1–H3": 1.1, "C1–H4": 1.1, "C1–Si5": 1.89, "Si5–H6": 1.51, "Si5–H7": 1.86}, "bader_charge_e": -0.06, "bader_charges_e": {"C1": -0.7, "H2": 0.02, "H3": 0.02, "H4": 0.02, "Si5": 1.56, "H6": -0.64, "H7": -0.34}, "work_function_eV": {"clean": 5.07, "with_it": 4.7}, "d_band_centre_of_the_bonded_atoms_when_clean_eV": -0.1, "largest_move_of_a_slab_atom_Å": 0.65, "wavenumbers_cm-1": "406i 60 125 163 184 245 281 507 570 675 704 747 891 1220 1391 1393 1602 2064 2933 3009 3032", "structure_Å": "C1 0.00 0.00 2.61; H2 -0.60 0.85 2.24; H3 -0.52 -0.47 3.46; H4 0.96 0.39 2.97; Si5 0.31 -1.30 1.27; H6 0.92 -2.47 2.00; H7 1.49 -1.99 0.01; Mo(s) 1.11 -0.68 -1.14; Si(s) -1.59 -2.18 0.18"}}, "run_times": ["a search for a fragment's poses with the learned potential PET-MAD (67 atoms): 217 s on 16 vCPUs (Intel Xeon).", "a search for a step's saddles with the learned potential PET-MAD (67 atoms): 1,134 s on 16 vCPUs (AMD EPYC).", "rev-vdW-DF2 search for a saddle and its ends in our DFT code, with the learned potential PET-MAD choosing the steps, 2 runs (67 atoms): 451 to 498 s each on 16 vCPUs (Intel Xeon).", "rev-vdW-DF2 relaxation of a slab in our DFT code (60 atoms): 35 s on 16 vCPUs (Intel Xeon).", "rev-vdW-DF2 single point on a slab in our DFT code, with a search for lower electronic states, 3 runs (60 to 67 atoms): 17 to 295 s each on 16 vCPUs (AMD EPYC).", "r²SCAN+rVV10 single point on a slab in our DFT code, with a search for lower electronic states, 2 runs (60 to 67 atoms): 61 to 318 s each on 16 vCPUs (AMD EPYC, Intel Xeon).", "optB88-vdW single point on a slab in our DFT code, with a search for lower electronic states, 2 runs (60 to 67 atoms): 76 to 101 s each on 16 vCPUs (Intel Xeon).", "RPBE single point on a slab in our DFT code, with a search for lower electronic states, 2 runs (60 to 67 atoms): 34 to 36 s each on 16 vCPUs (Intel Xeon).", "searches for saddles and their ends with a learned potential, and not DFT (67 atoms): 23 s on one shared H100.", "rev-vdW-DF2 force constants of an adsorbate by finite differences in our DFT code, 2 runs (67 atoms): 186 to 241 s each on 16 vCPUs (AMD EPYC)."]}